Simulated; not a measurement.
{"formula": "La6Rh2PtN", "space_group": "R3", "property": "electric field gradients and quadrupole couplings", "method": {"name": "r²SCAN", "program": "dft", "known_error": "In our tests on 74 crystals, 83 quadrupole couplings of various elements lay typically 10% from the measured ones, and within 25% four times in five, though small ones can be far off."}, "notes": ["The gradients are for atoms at rest. Vzz is the tensor's principal value of largest size. A coupling is the size of eQVzz/h, for the isotope's tabulated quadrupole moment Q (Stone, IAEA, INDC(NDS)-0833, 2021). A site's number counts its element's sites in the structure's order.", "Spin–orbit coupling is left out, which can move the gradients at and beside Pt. In our tests it moved some heavy elements' by next to nothing, and Bi's in Bi₂Se₃ by over half."], "caution": "Some of these results are doubtful; see the notes after them.", "values": {"sites": {"La1": {"Vzz_1e21_V_per_m2": -11.3, "asymmetry": 0.81, "isotope": "139La", "quadrupole_coupling_size_MHz": 56.1, "highest_NQR_line_MHz": 11.2}, "La2": {"Vzz_1e21_V_per_m2": -19.9, "asymmetry": 0.33, "isotope": "139La", "quadrupole_coupling_size_MHz": 99.3, "highest_NQR_line_MHz": 21.0}, "Rh1": {"Vzz_1e21_V_per_m2": -4.05, "asymmetry": 0.0}, "Rh2": {"Vzz_1e21_V_per_m2": -0.13, "asymmetry": 0.0}, "Pt": {"Vzz_1e21_V_per_m2": null}, "N": {"Vzz_1e21_V_per_m2": -0.28, "asymmetry": 0.0, "Vzz_axis": "along c", "isotope": "14N", "quadrupole_coupling_size_MHz": 0.14, "highest_NQR_line_MHz": 0.105}}}, "structure": {"cell": {"a": 7.05, "c": 19.639}, "sites": [["La", "9b", 0.0042, 0.7031, 0], ["La", "9b", 0.0137, 0.3136, 0.1601], ["Rh", "3a", 0, 0, 0.4125], ["Rh", "3a", 0, 0, 0.8983], ["Pt", "3a", 0, 0, 0.587], ["N", "3a", 0, 0, 0.0861]], "relaxed_in": "r²SCAN", "starting_structure": "a calculated one from the Alexandria database"}, "ground_state": {"method": "r²SCAN", "program": "dft", "energy_above_hull_meV_per_atom": 96, "magnetic_order": "none"}, "notes_on_the_results": {"notes": ["In 10²¹ V/m², Vzz comes out as −6.66 (asymmetry 0.00) at Pt. That isn't given as a value, since it's what is left of large parts that cancel, on which our codes have disagreed.", "By Löwdin's projections, N's p orbital along the axis of Vzz holds 1.38 electrons, and the two across it 1.38 each on average. These counts move charge from anions to cations, so they compare only between sites with like neighbours, and to about 0.03 electron. In our tests an imbalance of under 0.2 electron followed the gradient poorly.", "At La1, La2, Rh1 and Rh2, a coarser mesh of k-points may change the gradient by up to a quarter, or by 0.04 × 10²¹ V/m² where it is small.", "Where the asymmetry is near 1, Vzz's sign and axis say little."]}, "run_times": {"this_property": ["r²SCAN single point with electric field gradients, 2 runs (10 atoms): 25 s (9×9×9 k-mesh) and 63 s (12×12×12 k-mesh) on 16 vCPUs (AMD EPYC).", "r²SCAN single point (10 atoms, 7×7×7 k-mesh): 21 s on 16 vCPUs (AMD EPYC).", "Together these used 29 vCPU-minutes."]}}